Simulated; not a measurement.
{"formula": "La2AlGe6", "space_group": "C2/m", "property": "relaxed structure and formation energy", "method": {"name": "r²SCAN", "program": "dft", "known_error": "On alloys and other crystals with few anions or none in our tests, it missed measured formation enthalpies by 0.05 eV per atom and volumes by 1.5% on average. Its competing phases and elements may have used any of our builds. Put on one zero, their energies agreed within 0.13 meV per atom in nine of ten, but about one magnetic run in fifty ended in another state."}, "notes": ["A learned potential took the relaxation's first steps, and DFT finished it. No distortion of lower symmetry was looked for, except any that an order of spins or orbitals brings, so the crystal may be unstable against one.", "The hull is built from a list of measured and predicted phases of these elements, in the same method. Most of those were relaxed by a learned potential and then loosely by DFT, which in a few left the potential's cell as it was.", "The states at the Fermi level are averaged over about 0.1 eV.", "A label such as Ge1 counts that element's sites, in the structure's order.", "The formation energy is relative to double hcp La, fcc Al and diamond Ge.", "Our list of phases has no other structure of this formula, so none was compared."], "values": {"formation_energy_eV_per_atom": -0.529, "energy_above_hull_meV_per_atom": 5, "cohesive_energy_eV_per_atom": 4.39, "band_gap_eV": 0.0, "states_at_fermi_level_per_eV_per_atom": 0.26, "unenhanced_sommerfeld_coefficient_mJ_per_K2_per_mol_of_atoms": 0.61, "density_g_per_cm3": 6.21, "volume_Å3_per_atom": 22.02, "magnetic_order": "none", "dimensions_of_bonding": 3, "is_polar": false, "nearest_neighbours_Å": {"Ge–Ge": 2.48, "Al–Ge": 2.58, "La–Ge": 3.18}, "neighbours": {"La": "10 Ge at 3.18 to 3.42 Å and 2 Al at 3.39 and 3.42 Å", "Al": "5 Ge at 2.58 to 2.70 Å and 4 La (2 at 3.39 and 2 at 3.42 Å)", "Ge1, Ge4 and Ge5": "3 Ge at 2.48 to 2.57 Å, 1 Al at 2.59 to 2.70 Å and 2 La at 3.19 to 3.28 Å", "Ge2": "2 Ge at 2.58 and 2.60 Å, 1 Al at 2.58 Å and 6 La (2 at 3.21, 2 at 3.26 and 2 at 3.29 Å)", "Ge3": "2 Ge at 2.59 and 2.60 Å (105° apart) and 6 La (2 at 3.18, 2 at 3.20 and 2 at 3.42 Å)"}, "lowest_mixture_of_other_formulas": [{"formula": "La6Ge11", "space_group": "P2_1/c", "share_of_atoms": 0.472, "formation_energy_eV_per_atom": -0.808, "structure_is_from": "the Materials Project"}, {"formula": "LaAl2Ge2", "space_group": "P-3m1", "share_of_atoms": 0.278, "formation_energy_eV_per_atom": -0.549, "structure_is_from": "the Materials Project"}, {"formula": "Ge", "share_of_atoms": 0.25}], "energy_above_that_mixture_meV_per_atom": 5}, "structure": {"cell": {"a": 8.398, "b": 8.853, "c": 10.873, "beta": 101.34}, "sites": [["La", "8j", 0.085, 0.2481, 0.3349], ["Al", "4i", 0.2004, 0, 0.8066], ["Ge", "4i", 0.0698, 0, 0.1115], ["Ge", "4i", 0.146, 0, 0.5647], ["Ge", "4i", 0.3614, 0, 0.4225], ["Ge", "4i", 0.488, 0, 0.1121], ["Ge", "8j", 0.2207, 0.2884, 0.8881]], "relaxed_in": "r²SCAN", "before_relaxation": {"source": "a calculated one from the Alexandria database", "space_group": "C2/m", "cell": {"a": 8.456, "b": 8.901, "c": 10.873, "beta": 101.49}, "sites": [["La", "8j", 0.0855, 0.2479, 0.3361], ["Al", "4i", 0.2002, 0, 0.8052], ["Ge", "4i", 0.07, 0, 0.1132], ["Ge", "4i", 0.147, 0, 0.5634], ["Ge", "4i", 0.3616, 0, 0.4181], ["Ge", "4i", 0.4884, 0, 0.1137], ["Ge", "8j", 0.2204, 0.2865, 0.8864]]}}, "notes_on_the_results": {"notes": ["The relaxed crystal is itself among the listed phases, one built by analogy with a form of Nd₂AlGe₆.", "No moments survive from a start with parallel spins.", "Its electrons could fill whole bands, but these overlap the next by at least 1.12 eV."]}, "run_times": {"relaxation_and_ground_state": ["The learned potential PET-MAD, first guess at the structure, which DFT may not use (18 atoms): 10 s on 4 vCPUs (Intel Xeon).", "r²SCAN single point (18 atoms, 30 k-points, spin-polarised): 32 s on 4 vCPUs (AMD EPYC).", "r²SCAN single point, 3 runs (18 atoms): from 9 s (96 k-points, light settings) to 19 s (240 k-points) on 16 vCPUs (AMD EPYC), summing to 41 s.", "r²SCAN relaxation, 2 runs (18 atoms): 25 s (108 k-points, 6 steps) and 33 s (240 k-points, 5 steps) on 16 vCPUs (AMD EPYC).", "r²SCAN single point with band energies (18 atoms, 120 k-points, bands at 202 k-points): 36 s on 16 vCPUs (AMD EPYC).", "Together these used 39 vCPU-minutes."]}}